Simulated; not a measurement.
{"formula": "PbBiPuO6", "space_group": "P-31c", "property": "orbital make-up of the electronic states", "method": {"name": "r²SCAN+U (U = 1 eV on Pu), with Löwdin's projections of the states", "program": "dft", "known_error": "We haven't tested it with a U on an f shell, and without a U another choice of orbitals often changes a share by 10 to 60% of itself, and typically moves a centre by 0.1 eV, or by 0.3 for an early metal's d and 0.7 for a metal's p."}, "notes": ["The DFT code projects the states on free atoms' orbitals, made orthogonal by Löwdin's method, and our own script averages over energy, so counts and shares are approximate.", "A shell's centre is the mean energy of the middle 80% of its filled states, over all its element's atoms, and its marks are the means around their 10% and 90% points. Its count includes its share of the bonds, so a formally empty shell has one too.", "What a shell has below the lowest energy that is counted, as in the 2s bands of N, O and F, is left out, so its count can be short.", "Energies are from the valence-band top, and states are counted down to −12 eV, or −17 for Pb 6s and Bi 6s. A shell may have gaps between its marks, so its centre is a mean and needn't be a level. Weight in a distant band can pull a mark far out, and the centre too.", "The U lowers the filled states of the shell that it acts on and raises the empty ones, so these figures depend on its size.", "In reality the 5f states of Pu are much changed by spin–orbit coupling and by correlation, which are left out, so their figures are only a rough guide.", "The shares of the highest filled and the lowest empty state are means over any states that are degenerate with them. Those within 0.3 eV can differ, since a flatter band nearby can outweigh that state.", "The rest of the states lies in shells that aren't named, such as most elements' outer s, or in no orbital, as between the atoms. Most metals' empty p shells aren't projected on, so their neighbours' counts and shares take in part of that weight.", "The d shell of Pu is wide enough to take in part of the neighbours' states, so its weight in the filled states can be too high.", "These states are calculated without spin–orbit coupling, which would split Bi 6p and Pb 6p.", "The remaining notes are on the crystal's structure and ground state.", "With spin–orbit coupling a gap in r²SCAN+U is usually too narrow, so it needn't be nearer the real one than the gap without.", "r²SCAN+U can choose the wrong magnetic order, or give one to a crystal that really has none."], "caution": "The crystal's structure or ground state is in some doubt; see the notes after the results.", "values": {"filled_shells": {"Pb 6s": {"electrons_per_atom": 1.8, "centre_eV": -5.35, "lower_mark_eV": -6.8, "upper_mark_eV": -0.4}, "Pb 6p": {"electrons_per_atom": 0.8, "centre_eV": -3.09, "lower_mark_eV": -4.4, "upper_mark_eV": -1.1}, "Bi 6s": {"electrons_per_atom": 1.8, "centre_eV": -7.57, "lower_mark_eV": -10.0, "upper_mark_eV": -0.6}, "Bi 6p": {"electrons_per_atom": 1.2, "centre_eV": -3.66, "lower_mark_eV": -4.6, "upper_mark_eV": -1.5}, "Pu 6d": {"electrons_per_atom": 1.6, "centre_eV": -3.62, "lower_mark_eV": -6.4, "upper_mark_eV": -1.7}, "Pu 5f": {"electrons_per_atom": 4.7, "centre_eV": -1.97, "lower_mark_eV": -3.4, "upper_mark_eV": -0.7}, "O 2p": {"electrons_per_atom": 4.6, "centre_eV": -2.35, "lower_mark_eV": -4.4, "upper_mark_eV": -0.8}}, "shares_within_0.3_eV_of_the_valence_band_top_percent": {"O 2p": 61, "Pu 5f": 13, "Pb 6s": 13, "Bi 6s": 4, "Pu 6d": 2, "Bi 6p": 2, "Pb 6p": 1, "the rest": 5}, "shares_within_0.3_eV_of_the_conduction_band_bottom_percent": {"Pu 5f": 77, "O 2p": 17, "Bi 6p": 2, "Pb 6p": 1, "the rest": 2}, "shares_of_the_highest_filled_state_percent": {"O 2p": 62, "Pb 6s": 16, "Pu 5f": 11, "Bi 6p": 2, "Pu 6d": 1, "the rest": 7}, "shares_of_the_lowest_empty_state_percent": {"Pu 5f": 80, "O 2p": 14, "Bi 6p": 3, "Pb 6p": 1, "the rest": 2}}, "structure": {"cell": {"a": 5.89, "c": 9.848}, "sites": [["Pb", "2b", 0, 0, 0], ["Bi", "2c", "1/3", "2/3", 0.25], ["Pu", "2d", "2/3", "1/3", 0.25], ["O", "12i", 0.042, 0.3852, 0.6385]], "relaxed_in": "r²SCAN+U (U = 1 eV on Pu)", "starting_structure": "a calculated one from the Alexandria database"}, "ground_state": {"method": "r²SCAN+U", "program": "dft", "energy_above_hull_meV_per_atom": 178, "magnetic_order": "antiferromagnetic"}, "notes_on_the_results": {"notes": ["The remaining notes are on the crystal's structure and ground state.", "The ground state's moments on plutonium are the spins alone, without the orbital moments that spin–orbit coupling brings. The real moments on plutonium, and their order, may be quite different, or they may vanish.", "The electrons with a U may settle in several states, and this is the lowest that a search found in this cell.", "The ground state's band edges weren't searched for again with spin–orbit coupling, so its gap with that may be too wide."]}, "run_times": {"this_property": ["r²SCAN+U single point with density of states (36 atoms, 45 k-points, 360-point k-mesh for the density of states, spin-polarised): 7.9 min on 16 vCPUs (Intel Xeon)."]}}